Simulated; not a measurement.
{"formula": "Cs2CoCl4", "space_group": "Pnma", "property": "Bader charges", "method": {"name": "r²SCAN+U+rVV10 (U = 2.3 eV on Co), with Bader's analysis of the density", "program": "our DFT code", "known_error": "In our tests on over 100 crystals, our DFT code's and VASP's mean charges of an element differed by 0.01 e in the median, and by about 0.3 e at most, in perchlorates, where our DFT code's match a calculation with all the electrons."}, "notes": ["A Bader charge is not an oxidation state: in a salt it's usually smaller, and in an alloy it also counts how the atoms share the space.", "Our own script averages the atoms' charges, and gives any maximum of the density on a bond between two like atoms of a non-metal or metalloid to those atoms.", "The remaining notes are on the crystal's structure and ground state.", "In our tests on five chlorides and bromides, the gap in r²SCAN with a U was up to 1.5 eV too narrow.", "r²SCAN+U+rVV10 can choose the wrong magnetic order, or give one to a crystal that really has none."], "caution": "The crystal's structure or ground state is in some doubt; see the notes after the results.", "values": {"mean_charges_e": {"Cs": 0.88, "Co": 1.19, "Cl": -0.74}, "mean_basin_volumes_Å3": {"Cs": 37.9, "Co": 12.7, "Cl": 34.1}}, "structure": {"cell": {"a": 9.738, "b": 7.272, "c": 12.699}, "sites": [["Cs", "4c", 0.0234, 0.25, 0.17], ["Cs", "4c", 0.3603, 0.25, 0.8987], ["Co", "4c", 0.2635, 0.25, 0.5784], ["Cl", "4c", 0.1869, 0.25, 0.4098], ["Cl", "4c", 0.4949, 0.25, 0.6042], ["Cl", "8d", 0.172, -0.0035, 0.6535]], "relaxed_in": "r²SCAN+U+rVV10 (U = 2.3 eV on Co)", "starting_structure": "a calculated one from the Materials Project"}, "ground_state": {"method": "r²SCAN+U+rVV10", "program": "our DFT code", "energy_above_hull_meV_per_atom": 0, "magnetic_order": "antiferromagnetic", "kind_of_order_is_decided_in_this_method": false}, "notes_on_the_results": {"notes": ["The remaining notes are on the crystal's structure and ground state.", "The magnetic order is undecided, since the lowest states are too close to rank with confidence.", "The gap depends on the order: in r²SCAN+U+rVV10 and on the same k-points, another state, with a net moment of 1.5 μB per formula unit, has a gap that is 0.06 eV narrower."]}, "run_times": {"this_property": ["Our DFT code, r²SCAN+U+rVV10 single point with Bader charges (28 atoms, 48 k-points, spin-polarised): 1.7 min on 16 vCPUs (AMD EPYC)."]}}